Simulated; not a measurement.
{"formula": "La2Pd3GeSi4", "space_group": "P-4m2", "property": "relaxed structure and formation energy", "method": {"name": "r²SCAN", "program": "dft", "known_error": "On alloys and other crystals with few anions or none in our tests, it missed measured formation enthalpies by 0.05 eV per atom and volumes by 1.5% on average. Its competing phases and elements may have used any of our builds. Put on one zero, their energies agreed within 0.13 meV per atom in nine of ten, but about one magnetic run in fifty ended in another state."}, "notes": ["A learned potential took the relaxation's first steps, and DFT finished it. No distortion of lower symmetry was looked for, except any that an order of spins or orbitals brings, so the crystal may be unstable against one.", "The hull is built from a list of measured and predicted phases of these elements, in the same method. Most of those were relaxed by a learned potential and then loosely by DFT, which in a few left the potential's cell as it was.", "In our tests the cohesive energies of 22 transition metals missed by 0.4 eV per atom on average, and a compound carries its elements' errors in proportion.", "The states at the Fermi level are averaged over about 0.1 eV.", "A label such as Pd1 counts that element's sites, in the structure's order.", "Our list of phases has no other structure of this formula, so none was compared."], "structure": {"cell": {"a": 4.323, "c": 9.927}, "sites": [["La", "2g", 0, 0.5, 0.2544], ["Pd", "1a", 0, 0, 0], ["Pd", "2g", 0, 0.5, 0.6186], ["Ge", "1b", 0.5, 0.5, 0], ["Si", "1c", 0.5, 0.5, 0.5], ["Si", "1d", 0, 0, 0.5], ["Si", "2g", 0, 0.5, 0.8642]], "relaxed_in": "r²SCAN", "before_relaxation": {"source": "a calculated one from the Alexandria database", "space_group": "P-4m2", "cell": {"a": 4.341, "c": 9.96}, "sites": [["La", "2g", 0, 0.5, 0.254], ["Pd", "1a", 0, 0, 0], ["Pd", "2g", 0, 0.5, 0.6194], ["Ge", "1b", 0.5, 0.5, 0], ["Si", "1c", 0.5, 0.5, 0.5], ["Si", "1d", 0, 0, 0.5], ["Si", "2g", 0, 0.5, 0.8639]]}}, "values": {"formation_energy_eV_per_atom": -0.81, "energy_above_hull_meV_per_atom": 52, "cohesive_energy_eV_per_atom": 5.08, "band_gap_eV": 0.0, "states_at_fermi_level_per_eV_per_atom": 0.36, "unenhanced_sommerfeld_coefficient_mJ_per_K2_per_mol_of_atoms": 0.85, "density_g_per_cm3": 7.0, "volume_Å3_per_atom": 18.55, "magnetic_order": "none", "dimensions_of_bonding": 3, "is_polar": false, "nearest_neighbours_Å": {"Pd–Si": 2.44, "Ge–Si": 2.55, "La–Si": 3.26}, "neighbours": {"La": "8 Si (4 at 3.26 and 4 at 3.28 Å), 6 Pd (4 at 3.31 and 2 at 3.32 Å) and 2 Ge at 3.32 Å [1 more Si at 3.87 Å]", "Pd1": "4 Si at 2.55 Å, 4 Ge at 3.06 Å and 4 La at 3.32 Å", "Pd2": "5 Si (1 at 2.44 and 4 at 2.46 Å) and 4 La at 3.31 Å", "Ge": "4 Si at 2.55 Å, 4 Pd at 3.06 Å and 4 La at 3.32 Å", "Si1 and Si2": "4 Pd at 2.46 Å, 4 Si at 3.06 Å and 4 La at 3.26 Å", "Si3": "3 Pd (1 at 2.44 and 2 at 2.55 Å), 2 Ge at 2.55 Å and 4 La at 3.28 Å [1 more La at 3.87 Å]"}, "shortest_distances_of_other_pairs_Å": {"Pd–Pd": 3.86}, "lowest_mixture_of_other_formulas": [{"formula": "La2Pd3Si5", "space_group": "Ibam", "share_of_atoms": 0.8, "formation_energy_eV_per_atom": -0.872, "structure_is_by_analogy": true}, {"formula": "La2Pd3Ge5", "space_group": "Ibam", "share_of_atoms": 0.2, "formation_energy_eV_per_atom": -0.821, "structure_is_by_analogy": true}], "energy_above_that_mixture_meV_per_atom": 52}, "notes_on_the_results": {"notes": ["The formation energy is relative to double hcp La, fcc Pd (ferromagnetic in r²SCAN, unlike the real metal; the moments lower that metal by about 10 meV per Pd atom), diamond Ge and diamond Si.", "No lower state came from starting with parallel spins."]}, "run_times": {"relaxation_and_ground_state": ["The learned potential PET-MAD, first guess at the structure, which DFT may not use (10 atoms): 12 s on 4 vCPUs (AMD EPYC).", "r²SCAN single point, 5 runs (10 atoms): from 14 s (192 k-points, light settings) to 30 s (486 k-points) on 4 vCPUs (AMD EPYC), summing to 1.8 min.", "r²SCAN relaxation (10 atoms, 196 k-points, 5 steps): 32 s on 4 vCPUs (AMD EPYC).", "r²SCAN single point with band energies (10 atoms, 256 k-points, bands at 126 k-points): 15 s on 16 vCPUs (Intel Xeon).", "Together these used 14 vCPU-minutes."]}}